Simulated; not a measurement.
{"formula": "BaMgNiF7", "space_group": "P2_1/c", "property": "electric field gradients and quadrupole couplings", "method": {"name": "r²SCAN+U (U = 2.4 eV on Ni)", "program": "our DFT code", "known_error": "In our tests on 74 crystals, none a known magnet or with a U, 83 quadrupole couplings lay typically 10% from the measured ones, but small ones can be far off, and in four salts with nearly degenerate d orbitals Fe's Mössbauer splittings were mostly 1.6 to 3 times too large."}, "notes": ["The gradients are for atoms at rest. Vzz is the tensor's principal value of largest size. A coupling is the size of eQVzz/h, for the isotope's tabulated quadrupole moment Q (Stone, IAEA, INDC(NDS)-0833, 2021). A site's number counts its element's sites in the structure's order.", "The gradient at Ni is less sure than the known error says. In our repeats of gradients over 0.3 × 10²¹ V/m² that passed our other checks, our DFT code's and VASP's sizes differed by over a quarter at 17 of 48 sites of Ni and 12 of 44 of Ir, against 4% of all others.", "The gradients are those of the magnetic state, whose order, uneven filling of the orbitals or slight distortion can give a site a gradient or an asymmetry that the structure's symmetry forbids. Where it makes a site's atoms differ, the largest is given. An NQR line leaves out the hyperfine field of that order, which would split it.", "The remaining notes are on the crystal's structure and ground state.", "In our tests on five chlorides and bromides, the gap in r²SCAN with a U was up to 1.5 eV too narrow. We have tested no fluoride, whose gap may be several eV too narrow.", "r²SCAN+U can choose the wrong magnetic order, or give one to a crystal that really has none."], "caution": "Some of these results are doubtful; see the notes after them.", "structure": {"cell": {"a": 5.55, "b": 9.739, "c": 9.33, "beta": 93.25}, "sites": [["Ba", "4e", 0.2339, 0.1854, 0.4964], ["Mg", "4e", 0.1973, 0.6007, 0.3108], ["Ni", "4e", 0.3062, 0.6159, 0.6886], ["F", "4e", 0.0284, 0.7172, 0.7568], ["F", "4e", 0.1277, 0.5423, 0.1203], ["F", "4e", 0.1289, 0.0431, 0.1334], ["F", "4e", 0.2426, 0.6879, 0.5118], ["F", "4e", 0.3759, 0.549, 0.8612], ["F", "4e", 0.3884, 0.0555, 0.8746], ["F", "4e", 0.4752, 0.7193, 0.2516]], "relaxed_in": "r²SCAN+U (U = 2.4 eV on Ni)", "starting_structure": "a calculated one from the Materials Project"}, "values": {"sites": {"Ba": {"Vzz_1e21_V_per_m2": -6.83, "asymmetry": 0.83, "isotope": "137Ba", "quadrupole_coupling_size_MHz": 39.0, "highest_NQR_line_MHz": 21.6}, "Mg": {"Vzz_1e21_V_per_m2": -0.76, "asymmetry": 0.72, "Vzz_axis": "at 20° to its shortest bond (to F)", "isotope": "25Mg", "quadrupole_coupling_size_MHz": 3.67, "highest_NQR_line_MHz": 1.02}, "Ni": {"Vzz_1e21_V_per_m2": 13.8, "asymmetry": 0.29, "isotope": "61Ni", "quadrupole_coupling_size_MHz": 54.2, "highest_NQR_line_MHz": 27.5}, "F1": {"Vzz_1e21_V_per_m2": 7.97, "asymmetry": 0.3}, "F2": {"Vzz_1e21_V_per_m2": -2.4, "asymmetry": 0.59}, "F3": {"Vzz_1e21_V_per_m2": 12.8, "asymmetry": 0.31}, "F4": {"Vzz_1e21_V_per_m2": 15.9, "asymmetry": 0.02}, "F5": {"Vzz_1e21_V_per_m2": 20.6, "asymmetry": 0.14}, "F6": {"Vzz_1e21_V_per_m2": 10.2, "asymmetry": 0.51}, "F7": {"Vzz_1e21_V_per_m2": 8.87, "asymmetry": 0.36}}}, "ground_state": {"method": "r²SCAN+U", "program": "our DFT code", "energy_above_hull_meV_per_atom": 26, "magnetic_order": "ferromagnetic", "kind_of_order_is_decided_in_this_method": false}, "notes_on_the_results": {"notes": ["Where the asymmetry is near 1, Vzz's sign and axis say little.", "The remaining notes are on the crystal's structure and ground state.", "The magnetic order is undecided, since the lowest states are too close to rank with confidence.", "The gap depends on the order: in r²SCAN+U and on the same k-points, another state, with opposed spins and no net moment, has a gap that is 0.09 eV wider.", "The electrons with a U may settle in several states, and this is the lowest that a search found in this cell."]}, "run_times": {"this_property": ["Our DFT code, r²SCAN+U single point with electric field gradients (40 atoms, 84 k-points, spin-polarised): 2.3 min on 16 vCPUs (AMD EPYC)."]}}